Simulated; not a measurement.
{"formula": "Ti3CNS", "space_group": "P-3m1", "property": "optical response and colour of a metal", "method": {"name": "r²SCAN", "program": "dft", "known_error": "In our tests on 21 metals, its reflectance near 633 nm missed the measured one by 4 percentage points in the median, but by 19 to 28 in copper, TiN and AuAl₂, and in an earlier test by 38 in VN."}, "notes": ["The spectrum is that of independent particles, without local fields or spin–orbit coupling. The free electrons' damping isn't calculated, but taken as 0.1 eV. The transitions between bands are smeared by 0.1 eV, and their lifetimes, which would smooth peaks and dips, are left out.", "A reflectance is a flat surface's at normal incidence, and the colour is that of its mirror reflection in daylight. They and ε are means over polarisations. The film is free-standing and has that mean ε, and the sunlight is AM1.5G. The sphere is far smaller than the wavelength, and a value for a range is a mean over photon energy.", "The lowest plasmon is taken as the first energy at which ε₁ rises through zero with an ε₂ under 2, or under 5 if that zero is sharp. The strongest peak of energy loss can lie far higher. Over 8 eV ε₁ often grazes zero, so the plasmon can be many eV wide, and another zero could have counted. Its energy hasn't been tested against measurement."], "values": {"unscreened_plasma_energy_of_free_electrons_eV": 2.87, "least_unscreened_plasma_energy_over_polarisations_eV": 2.73, "polarisation_of_plasmon_and_onset": "along c", "lowest_plasmon_eV": 20.16, "interband_onset_eV": null, "reflectance_percent": {"450 nm": 36, "550 nm": 53, "633 nm": 63, "650 nm": 64}, "permittivity_at_633_nm": {"ε1": -8.4, "ε2": 13}, "interband_ε2": {"0.5 eV": 79, "0.75 eV": 55, "1 eV": 47, "1.25 eV": 43, "1.5 eV": 32, "2 eV": 12, "3 eV": 7.4, "5 eV": 8.5}, "plasmonic_quality_−ε1/ε2_at_633_nm": 0.64, "colour_CIELAB": {"L*": 78, "a*": 3, "b*": 19, "C*": 19}, "sunlight_absorbed_by_an_opaque_piece_percent": 40, "daylight_through_a_10_nm_film_percent": 39, "width_of_hyperbolic_range_eV": 0.0, "absorption_of_a_small_sphere_in_water_um2_per_um3": {"400 to 700 nm": 24, "700 to 1350 nm": 4.0}, "mean_interband_ε2_from_800_to_2500_nm": 49}, "structure": {"cell": {"a": 3.127, "c": 16.164}, "sites": [["Ti", "1a", 0, 0, 0], ["Ti", "1b", 0, 0, 0.5], ["Ti", "2d", "1/3", "2/3", 0.1431], ["Ti", "2d", "1/3", "2/3", 0.3556], ["C", "2d", "1/3", "2/3", 0.5785], ["N", "2d", "1/3", "2/3", 0.9263], ["S", "2c", 0, 0, 0.2474]], "relaxed_in": "r²SCAN", "starting_structure": "a calculated one from the Open Quantum Materials Database"}, "ground_state": {"method": "r²SCAN", "program": "dft", "energy_above_hull_meV_per_atom": 83, "magnetic_order": "none"}, "notes_on_the_results": {"notes": ["The free electrons' plasma energy is 2.87 eV (2.7 across c and 3.1 along c). The plasmon is given for light polarised along c, where the crystal conducts best. That polarisation's ε₁ first rises through zero at 0.52 eV, but with an ε₂ of 68 that is too damped to count as a plasmon. The lowest zero that is sharp, or has little loss, is the plasmon at 20.16 eV.", "Up to 8 eV, the mean ε₂ of the transitions between bands has a local peak of 9.7 at 3.9 eV. For light polarised along c, the ε₂ of the transitions between bands is already over 1 at 0.3 eV, the lowest energy that is looked at, so no onset is given. A clear window, in which it stays under 1 just above the plasmon, is looked for only where the plasmon lies under 5 eV.", "Between 0.5 and 5 eV, a small sphere of it in water absorbs with its most prominent peak at 2.56 eV, where its cross-section for each volume is 31 μm² per μm³ and ε is −0.53 + 6.7i for the polarisation that absorbs most. By 5 eV that cross-section has risen further, to 44. The sphere's plasmon needs ε₁ near −3.5 and a small ε₂.", "From 0.53 eV to 1.20 eV, ε₁ is negative for one polarisation and positive for another, and that is the widest of several such stretches. But to count as hyperbolic it has to be larger in size than ε₂ in both, and no such range is 0.05 eV wide. Within that stretch it comes nearest at 0.66 eV, where ε is −14 + 64i across c and 9.9 + 63i along c."]}, "run_times": {"this_property": ["r²SCAN single point with independent-particle optics (12 atoms, 450 k-points, 127 bands, k·p interpolation between the k-points): 2.6 min on 4 vCPUs (Intel Xeon)."]}}